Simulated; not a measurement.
{"formula": "NbV", "space_group": "Pm-3m", "property": "optical response and colour of a metal", "method": {"name": "r²SCAN", "program": "dft", "known_error": "In our tests on 21 metals, its reflectance near 633 nm missed the measured one by 4 percentage points in the median, but by 19 to 28 in copper, TiN and AuAl₂, and in an earlier test by 38 in VN."}, "notes": ["The spectrum is that of independent particles, without local fields or spin–orbit coupling. The free electrons' damping isn't calculated, but taken as 0.1 eV. The transitions between bands are smeared by 0.1 eV, and their lifetimes, which would smooth peaks and dips, are left out.", "A reflectance is a flat surface's at normal incidence, and the colour is that of its mirror reflection in daylight. They and ε are means over polarisations. The film is free-standing and has that mean ε, and the sunlight is AM1.5G. The sphere is far smaller than the wavelength, and a value for a range is a mean over photon energy.", "These are the figures of the magnetic order that is given, and can change much with that order. The plasma energy and colour can be far off if the moments are false.", "The lowest plasmon is taken as the first energy at which ε₁ rises through zero with an ε₂ under 2, or under 5 if that zero is sharp. The strongest peak of energy loss can lie far higher. Over 8 eV ε₁ often grazes zero, so the plasmon can be many eV wide, and another zero could have counted. Its energy hasn't been tested against measurement.", "The remaining notes are on the crystal's structure and ground state.", "r²SCAN can give a metal moments that are too large, or that the real one lacks, and can choose the wrong order."], "values": {"unscreened_plasma_energy_of_free_electrons_eV": 6.6, "lowest_plasmon_eV": 10.6, "interband_onset_eV": null, "reflectance_percent": {"450 nm": 57, "550 nm": 57, "633 nm": 55, "650 nm": 56}, "permittivity_at_633_nm": {"ε1": 0.4, "ε2": 23}, "interband_ε2": {"0.5 eV": 73, "0.75 eV": 58, "1 eV": 30, "1.25 eV": 22, "1.5 eV": 22, "2 eV": 22, "3 eV": 21, "5 eV": 15}, "colour_CIELAB": {"L*": 80, "a*": -1, "b*": 0, "C*": 1}, "sunlight_absorbed_by_an_opaque_piece_percent": 35, "daylight_through_a_10_nm_film_percent": 18, "absorption_of_a_small_sphere_in_water_um2_per_um3": {"400 to 700 nm": 11, "700 to 1350 nm": 4.9}, "mean_interband_ε2_from_800_to_2500_nm": 40}, "structure": {"cell": {"a": 3.178}, "sites": [["Nb", "1a", 0, 0, 0], ["V", "1b", 0.5, 0.5, 0.5]], "relaxed_in": "r²SCAN", "starting_structure": "a calculated one from the Open Quantum Materials Database"}, "ground_state": {"method": "r²SCAN", "program": "dft", "energy_above_hull_meV_per_atom": 77, "magnetic_order": "antiferromagnetic"}, "notes_on_the_results": {"notes": ["The mean ε₁ first rises through zero at 1.93 eV, but with an ε₂ of 23 that is too damped to count as a plasmon. The lowest zero that is sharp, or has little loss, is the plasmon at 10.60 eV.", "Up to 8 eV, the mean ε₂ of the transitions between bands has a local peak of 80 at 0.6 eV. It is already over 1 at 0.3 eV, the lowest energy that is looked at, so no onset is given. A clear window, in which it stays under 1 just above the plasmon, is looked for only where the plasmon lies under 5 eV.", "The absorption of a small sphere of it in water has no strong, clear peak between 0.5 and 5 eV, but rises to 29 μm² per μm³ by 5 eV. The sphere's plasmon needs ε₁ near −3.5 and a small ε₂."]}, "run_times": {"this_property": ["r²SCAN single point with independent-particle optics (4 atoms, 15×15×15 k-mesh, 68 bands, k·p interpolation between the k-points, spin-polarised): 68 s on 4 vCPUs (Intel Xeon)."]}}